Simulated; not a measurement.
{"formula": "Ba4RhCuZn2", "space_group": "P-6m2", "property": "orbital make-up of the electronic states", "method": {"name": "r²SCAN+rVV10, with Löwdin's projections of the states", "program": "our DFT code", "known_error": "In our tests on 61 crystals, our DFT code and VASP agreed within 0.05 eV on a centre and 1 point on a share nine times in ten, but another choice of orbitals often changes a share by 10 to 60% of itself, and typically moves a centre by 0.1 eV, or by 0.3 for an early metal's d and 0.7 for a metal's p."}, "notes": ["Our DFT code projects the states on free atoms' orbitals, made orthogonal by Löwdin's method, and our own script averages over energy, so counts and shares are approximate.", "A shell's centre is the mean energy of the middle 80% of its filled states, over all its element's atoms, and its marks are the means around their 10% and 90% points. Its count includes its share of the bonds, so a formally empty shell has one too.", "In our tests against measurement (in arXiv:1505.05245 and arXiv:2007.11150), r²SCAN put the d states of Zn and Cd 1.6 to 3.2 eV too high.", "Energies are from the Fermi level, and states are counted down to −12 eV, or −17 for Ba 5p and Zn 3d. A shell may have gaps between its marks, so its centre is a mean and needn't be a level. Weight in a distant band can pull a mark far out, and the centre too.", "Densities of states are of both spins, and are converged to about 5%, except beside narrow peaks and in dips. Those at the Fermi level are averaged over about 0.1 eV, so beside a steep edge they take in its tail.", "The rest of the states lies in shells that aren't named, such as most elements' outer s, or in no orbital, as between the atoms. Most metals' empty p shells aren't projected on, so their neighbours' counts and shares take in part of that weight.", "The empty d shell of Ba is projected on for the shares, and not for the counts.", "The d shell of Ba is wide enough to take in part of the neighbours' states, so its weight at the Fermi level can be too high.", "These states are calculated without spin–orbit coupling, which would split Ba 5p."], "values": {"filled_shells": {"Ba 5p": {"electrons_per_atom": 6.0, "centre_eV": -14.27, "lower_mark_eV": -14.5, "upper_mark_eV": -14.0}, "Rh 4d": {"electrons_per_atom": 9.0, "centre_eV": -1.94, "lower_mark_eV": -2.9, "upper_mark_eV": -1.3}, "Cu 3d": {"electrons_per_atom": 9.9, "centre_eV": -3.1, "lower_mark_eV": -3.3, "upper_mark_eV": -2.8}, "Zn 3d": {"electrons_per_atom": 10.0, "centre_eV": -7.39, "lower_mark_eV": -7.5, "upper_mark_eV": -7.3}}, "states_at_the_fermi_level_per_eV_per_atom": 0.61, "mean_states_per_eV_per_atom_in_ranges_from_the_fermi_level": {"−1.5 to 0 eV": 0.54, "−0.3 to 0 eV": 0.56, "0 to 0.3 eV": 1.05, "0 to 1.5 eV": 1.17}, "shares_at_the_fermi_level_percent": {"Ba 5d": 61, "Rh 4d": 8, "Cu 3d": 1, "the rest": 30}, "states_at_the_fermi_level_per_eV_per_atom_of_its_element": {"Ba 5d": 0.74, "Rh 4d": 0.37, "Cu 3d": 0.042, "Zn 3d": 0.006}}, "structure": {"cell": {"a": 4.46, "c": 16.912}, "sites": [["Ba", "2g", 0, 0, 0.3744], ["Ba", "2h", "1/3", "2/3", 0.123], ["Rh", "1e", "2/3", "1/3", 0], ["Cu", "1f", "2/3", "1/3", 0.5], ["Zn", "1a", 0, 0, 0], ["Zn", "1d", "1/3", "2/3", 0.5]], "relaxed_in": "r²SCAN+rVV10", "starting_structure": "a calculated one from the Open Quantum Materials Database"}, "ground_state": {"method": "r²SCAN+rVV10", "program": "our DFT code", "energy_above_hull_meV_per_atom": 6, "magnetic_order": "none"}, "notes_on_the_results": {"notes": ["Within 1.5 eV of the Fermi level the density of states, per eV and atom and averaged over about 0.1 eV, is highest (1.61) at +0.90 eV. Within 1.5 eV of the Fermi level it is lowest (0.19) at −1.30 eV."]}, "run_times": {"this_property": ["Our DFT code, r²SCAN+rVV10 single point with density of states, 2 runs (8 atoms, 243 k-points, 1,156-point k-mesh for the density of states): 33 to 36 s each on 16 vCPUs (AMD EPYC).", "Of these, the runs added for the analysis of the shells (methods run: r²SCAN+rVV10) used 9.6 vCPU-minutes.", "Of these, the runs added for the analysis of the Fermi level (methods run: r²SCAN+rVV10) used 8.8 vCPU-minutes.", "A calculation may also rest on runs that weren't added for it."]}}